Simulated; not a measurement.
{"formula": "C8H11NO3S2", "space_group": "P-1", "property": "orbital make-up of the electronic states", "method": {"name": "r²SCAN+rVV10, with Löwdin's projections of the states", "program": "our DFT code", "known_error": "In our tests on 61 crystals, our DFT code and VASP agreed within 0.05 eV on a centre and 1 point on a share nine times in ten, but another choice of orbitals often changes a share by 10 to 60% of itself, and typically moves a centre by 0.1 eV, or by 0.3 for an early metal's d and 0.7 for a metal's p."}, "notes": ["Our DFT code projects the states on free atoms' orbitals, made orthogonal by Löwdin's method, and our own script averages over energy, so counts and shares are approximate.", "A shell's centre is the mean energy of the middle 80% of its filled states, over all its element's atoms, and its marks are the means around their 10% and 90% points. Its count includes its share of the bonds, so a formally empty shell has one too.", "Energies are from the valence-band top, and states are counted down to −12 eV. A shell may have gaps between its marks, so its centre is a mean and needn't be a level. Weight in a distant band can pull a mark far out, and the centre too.", "The shares of the highest filled and the lowest empty state are means over any states that are degenerate with them. Those within 0.3 eV can differ, since a flatter band nearby can outweigh that state.", "The rest of the states lies in shells that aren't named, such as most elements' outer s, or in no orbital, as between the atoms.", "The remaining notes are on the crystal's structure and ground state.", "In a crystal of molecules, the gap in r²SCAN+rVV10 was typically 35 to 45% narrower than by G₀W₀ in our tests."], "caution": "Some of these results are doubtful; see the notes after them.", "structure": {"cell": {"a": 7.669, "b": 8.341, "c": 9.273, "alpha": 113.59, "beta": 92.4, "gamma": 110.22}, "sites": [["C", "2i", 0.0034, 0.4153, 0.1364], ["C", "2i", 0.0215, 0.7426, 0.9985], ["C", "2i", 0.1997, 0.8859, 0.1155], ["C", "2i", 0.1987, 0.1729, 0.6467], ["C", "2i", 0.2737, 0.2879, 0.455], ["C", "2i", 0.2759, 0.1071, 0.756], ["C", "2i", 0.3062, 0.3659, 0.1043], ["C", "2i", 0.3002, 0.9217, 0.6677], ["H", "2i", 0.1015, 0.5283, 0.8213], ["H", "2i", 0.1378, 0.1949, 0.3706], ["H", "2i", 0.1884, 0.8998, 0.2363], ["H", "2i", 0.1649, 0.8062, 0.5946], ["H", "2i", 0.2326, 0.0248, 0.117], ["H", "2i", 0.2699, 0.4235, 0.5355], ["H", "2i", 0.3156, 0.8423, 0.0792], ["H", "2i", 0.3577, 0.886, 0.755], ["H", "2i", 0.3882, 0.309, 0.3904], ["H", "2i", 0.3992, 0.938, 0.5886], ["H", "2i", 0.4126, 0.2211, 0.8292], ["O", "2i", 0.0554, 0.2035, 0.6494], ["O", "2i", 0.1507, 0.0739, 0.8631], ["O", "2i", 0.3166, 0.199, 0.549], ["N", "2i", 0.1507, 0.2382, 0.984], ["S", "2i", 0.2368, 0.5348, 0.2397], ["S", "2i", 0.4793, 0.6397, 0.8757]], "relaxed_in": "r²SCAN+rVV10", "starting_structure": "a measured one from the Crystallography Open Database"}, "values": {"filled_shells": {"C 2p": {"electrons_per_atom": 2.6, "centre_eV": -5.76, "lower_mark_eV": -9.2, "upper_mark_eV": -2.7}, "H 1s": {"electrons_per_atom": 0.6, "centre_eV": -5.67, "lower_mark_eV": -9.2, "upper_mark_eV": -3.6}, "O 2p": {"electrons_per_atom": 4.3, "centre_eV": -4.97, "lower_mark_eV": -9.0, "upper_mark_eV": -2.1}, "N 2p": {"electrons_per_atom": 2.8, "centre_eV": -7.18, "lower_mark_eV": -11.2, "upper_mark_eV": -1.8}, "S 3p": {"electrons_per_atom": 4.0, "centre_eV": -2.88, "lower_mark_eV": -6.8, "upper_mark_eV": -0.4}}, "shares_within_0.3_eV_of_the_valence_band_top_percent": {"S 3p": 53, "C 2p": 35, "N 2p": 6, "H 1s": 2, "O 2p": 1, "the rest": 1}, "shares_within_0.3_eV_of_the_conduction_band_bottom_percent": {"C 2p": 49, "S 3p": 30, "N 2p": 10, "H 1s": 1, "O 2p": 1, "the rest": 9}, "shares_of_the_highest_filled_state_percent": {"S 3p": 51, "C 2p": 37, "N 2p": 7, "H 1s": 2, "O 2p": 1, "the rest": 1}, "shares_of_the_lowest_empty_state_percent": {"C 2p": 49, "S 3p": 30, "N 2p": 11, "H 1s": 1, "O 2p": 1, "the rest": 8}}, "ground_state": {"method": "r²SCAN+rVV10", "program": "our DFT code", "energy_above_hull_meV_per_atom": 277, "magnetic_order": "none"}, "notes_on_the_results": {"notes": ["What a shell has below the lowest energy that is counted, as in the 2s bands of N, O and F, is left out, so its count can be short. That limit may run through a band here, so the marks and centres of N 2p may depend on it.", "The remaining notes are on the crystal's structure and ground state.", "Its volume ends 8% smaller than in the measured structure from which it began. The calculation leaves out thermal and zero-point expansion."]}, "run_times": {"this_property": ["Our DFT code, r²SCAN+rVV10 single point with density of states (50 atoms, 48 k-points, 448-point k-mesh for the density of states): 1.7 min on 16 vCPUs (AMD EPYC)."]}}